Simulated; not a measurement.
{"title": "Ge in place of Ga, by its depth in GaN(0001)-2×2 with Ga adatoms", "sort": "surface segregation", "process": "epitaxy on GaN from the vapour, or its doping, pretreatment or contamination", "equation": "Ge (deep) + Ga (shallow) → Ge (shallow) + Ga (deep)", "surface": "GaN(0001)-2×2 with Ga adatoms: the face that ends in Ga, with one adatom over a second-layer atom (the T4 site) and one rest atom in each 2×2 unit. It is clean.", "series": [{"series": "surface segregation, as the dopant changes (its sublattice: cation sites; crystal: GaN; face: (0001)-2×2 with metal adatoms; cover: none)", "what_changes": "the dopant", "here": "Ge"}, {"series": "surface segregation, as the crystal changes (dopant: Ge; its sublattice: cation sites; face: (0001)-2×2 with metal adatoms; cover: none)", "what_changes": "the crystal", "here": "GaN"}, {"series": "surface segregation, as the face changes (dopant: Ge; its sublattice: cation sites; crystal: GaN; cover: none)", "what_changes": "the face", "here": "(0001)-2×2 with metal adatoms"}], "method": {"slab": "The slab has 10 atomic layers, and was built at the bulk's r²SCAN+rVV10 lattice constants. Its lowest two layers are held, as is the underside's ending of H on three dangling bonds in four and BF₃ on the fourth. The top's reconstruction and cover were chosen, and weren't tested against others. The dopant was relaxed from the lattice's sites, and from those with four neighbours in the lattice also with one bond stretched. No other form, such as an interstitial, was searched for. For this record DFT relaxed all but the 45 held atoms of the slab's 144 (Ga₆₂B₃GeN₆₀H₉F₉), in a periodic cell of 11.01 by 11.01 Å at 120° (1.05 nm²) that is 27.5 Å high.", "dft": "Plane-wave PAW DFT in our DFT code, with a cutoff of 570 eV (around which the plane waves fade out), a 2×2 mesh of k-points shifted from Γ by 0.5 and 0.5 of a step, Gaussian smearing of 0.02 eV and a dipole correction. Structures were converged on r²SCAN+rVV10's own forces, to 0.03 eV/Å unless a doubt says otherwise, by our optimiser, in which a learned potential only chooses the next point. Each energy is then a single point with a search for lower electronic states, magnetic ones included. The values in HSE06-D3(BJ), rev-vdW-DF2 and RPBE are such single points on r²SCAN+rVV10's structures, and not those methods' own minima or saddles. RPBE has no dispersion term, so can put a state that dispersion binds, as it does a large adsorbed molecule, far too high. The values on a finer k-mesh are single points on the same structures.", "search": "Each slab was relaxed by DFT from the built lattice, with no search for rebuilt forms, so a lower form may exist.", "warnings": "The optimiser's points go through the program's interface for dynamics, which can warn of a trajectory's energy whenever the search jumps to an unrelated structure. A real change of electronic state at a given structure shows against its single point, and is then listed as a doubt."}, "known_errors": ["This sort of step missed our check against measurements. Against 6 measured segregation enthalpies on Si(001) and Ge(001), r²SCAN+rVV10 was off by 0.29 eV on average (53% of their mean size), and too low in 4. On the same structures the error was 0.30 eV (53%) in HSE06-D3(BJ), 0.26 eV (47%) in rev-vdW-DF2, 0.28 eV (51%) in RPBE. Of 9 differences over 0.3 eV between those cases, r²SCAN+rVV10 had the right sign in 8, and was off by 0.39 eV (72%) on average. The references are all one laboratory's, from growth that may not have reached equilibrium, and no compound was checked.", "On our structures, mostly of non-metals, VASP's single points repeated 133 of r²SCAN+rVV10's barriers to 0.008 eV on average (1% of their mean size), and 159 reaction energies to 0.012 eV (1%). A finer k-mesh moved such values by under 0.01 eV on average (under 1%), and by 0.17 eV at most.", "Segregation energies can depend more on the k-mesh than that average, where the dopant gives a carrier. A dopant can also give its carrier to the surface's own states, and its energy then needn't have levelled off by the deep reference's layer.", "Energies are electronic ones, extrapolated to no smearing, with no zero-point, thermal or entropy terms and no spin–orbit coupling. They hold for this slab and coverage, and the slab's size wasn't varied for this case."], "doubts": ["This thin slab has an unscreened field from the crystal's polarisation, which a thick film lacks. It shifts a charged dopant's energy with depth, so these values aren't a thick film's."], "values": [{"quantity": "segregation energy to an adatom's place", "definition": "The neutral slab's energy with the Ge atom there, less that with it in the fifth atomic layer, so it's negative where the shallower site is favoured. There is one Ge atom to 105 Å² of the face, so neither state is the dilute bulk's. Where a layer has several such sites, the lowest counts.", "eV": {"r²SCAN+rVV10": -1.92, "HSE06-D3(BJ)": -2.14, "rev-vdW-DF2": -1.45, "RPBE": -1.48, "r²SCAN+rVV10 on a finer k-mesh": -1.94}, "agreement": "The slab's 3 methods with dispersion agree on the sign, and span 0.69 eV, or 36% of r²SCAN+rVV10's value. RPBE, without dispersion, has the same sign as r²SCAN+rVV10."}, {"quantity": "segregation energy to the top atomic layer (a site that bears an adatom)", "definition": "As for the value before, at this site.", "eV": {"r²SCAN+rVV10": -1.23, "HSE06-D3(BJ)": -1.4, "rev-vdW-DF2": -1.05, "RPBE": -1.07, "r²SCAN+rVV10 on a finer k-mesh": -1.25}, "agreement": "The slab's 3 methods with dispersion agree on the sign, and span 0.35 eV, or 28% of r²SCAN+rVV10's value. RPBE, without dispersion, has the same sign as r²SCAN+rVV10."}, {"quantity": "segregation energy to the top atomic layer (a threefold site)", "definition": "As for the value before, at this site.", "eV": {"r²SCAN+rVV10": -0.83, "HSE06-D3(BJ)": -0.92, "rev-vdW-DF2": -0.59, "RPBE": -0.5, "r²SCAN+rVV10 on a finer k-mesh": -0.85}, "agreement": "The slab's 3 methods with dispersion agree on the sign, and span 0.33 eV, or 40% of r²SCAN+rVV10's value. RPBE, without dispersion, has the same sign as r²SCAN+rVV10."}, {"quantity": "segregation energy to the third atomic layer", "definition": "As for the value before, at this site.", "eV": {"r²SCAN+rVV10": -0.45, "HSE06-D3(BJ)": -0.51, "rev-vdW-DF2": -0.4, "RPBE": -0.39, "r²SCAN+rVV10 on a finer k-mesh": -0.45}, "agreement": "The slab's 3 methods with dispersion agree on the sign, and span 0.11 eV, or 24% of r²SCAN+rVV10's value. RPBE, without dispersion, has the same sign as r²SCAN+rVV10."}], "notes": ["In HSE06-D3(BJ) the total moment of the state “Ge in the third atomic layer” and the state “Ge in the fifth atomic layer” doesn't fit the number of electrons, since levels are partly filled over the k-points. A state with a gap may lie lower in that method.", "rev-vdW-DF2's values are less sure, since the program warned of the state “Ge in the top atomic layer (a site that bears an adatom)” (changed spin).", "RPBE's values are less sure, since the program warned of the state “Ge in the top atomic layer (a site that bears an adatom)” (changed spin)."], "states": {"about": "All of these are r²SCAN+rVV10's, unless a key names another method. An atom's number is its place in the cell, and a bonded neighbour is any atom within about 1.3 times the sum of the covalent radii, which at a saddle can be a mere contact. Atoms' moments are Hirshfeld's. A slab's gap and edges are those of the whole thin slab at its k-points, surface states and underside included, so they aren't the material's own. Those points omit Γ, so they can overstate even the slab's gap, and serve only to compare states. The dipole is the whole cell's, and is positive where its positive end is on top.", "each": [{"state": "Ge in an adatom's place", "formula": "Ga₆₂B₃GeN₆₀H₉F₉", "forms_relaxed_by_dft": 1, "bonded_neighbours_Å": {"Ge143": "Ga1 2.52, Ga4 2.52, Ga6 2.52"}, "bader_charges_e": {"Ge143": -0.25}, "moments_muB": {"cell": 1.0, "Ge143": 0.51, "N16": 0.14}, "gap_eV": {"r²SCAN+rVV10": 0.86, "HSE06-D3(BJ)": 1.35}, "band_edges_from_the_vacuum_eV": {"r²SCAN+rVV10": {"highest_filled": -4.92, "lowest_empty": -4.06}, "HSE06-D3(BJ)": {"highest_filled": -5.06, "lowest_empty": -3.72}}, "dipole_e_Å": 0.95, "positions_Å": "Ga1 3.72 0.09 19.12; Ga4 6.32 1.59 19.12; Ga6 3.72 3.09 19.12; Ge143 4.59 1.59 20.95"}, {"state": "Ge in the top atomic layer (a site that bears an adatom)", "formula": "Ga₆₂B₃GeN₆₀H₉F₉", "forms_relaxed_by_dft": 2, "bonded_neighbours_Å": {"Ge6": "N16 1.93, N20 2.00, N17 2.00, Ga143 2.68"}, "bader_charges_e": {"Ge6": 1.13}, "moments_muB": {"cell": 1.0, "Ga143": 0.47}, "gap_eV": {"r²SCAN+rVV10": 0.52, "HSE06-D3(BJ)": 0.89}, "band_edges_from_the_vacuum_eV": {"r²SCAN+rVV10": {"highest_filled": -4.46, "lowest_empty": -3.94}, "HSE06-D3(BJ)": {"highest_filled": -4.5, "lowest_empty": -3.61}}, "dipole_e_Å": 0.95, "positions_Å": "Ge6 3.72 3.09 19.22; N16 4.55 1.65 18.23; N17 1.90 3.19 18.39; N20 4.54 4.71 18.39; Ga143 4.67 1.44 21.11"}, {"state": "Ge in the top atomic layer (a threefold site)", "formula": "Ga₆₂B₃GeN₆₀H₉F₉", "forms_relaxed_by_dft": 1, "bonded_neighbours_Å": {"Ge3": "N17 1.94, N15 1.94, N13 1.94"}, "bader_charges_e": {"Ge3": 1.43}, "moments_muB": {"cell": 1.0, "Ge3": 0.48}, "gap_eV": {"r²SCAN+rVV10": 0.65, "HSE06-D3(BJ)": 1.07}, "band_edges_from_the_vacuum_eV": {"r²SCAN+rVV10": {"highest_filled": -4.9, "lowest_empty": -4.25}, "HSE06-D3(BJ)": {"highest_filled": -4.98, "lowest_empty": -3.91}}, "dipole_e_Å": 1.06, "positions_Å": "Ge3 0.92 1.59 19.10; N13 1.81 0.03 18.38; N15 -0.88 1.59 18.38; N17 1.81 3.14 18.38"}, {"state": "Ge in the third atomic layer", "formula": "Ga₆₂B₃GeN₆₀H₉F₉", "forms_relaxed_by_dft": 4, "bonded_neighbours_Å": {"Ge28": "N16 1.80, N42 1.90, N40 1.90, N37 1.90"}, "bader_charges_e": {"Ge28": 2.07}, "gap_eV": {"r²SCAN+rVV10": 0.0, "HSE06-D3(BJ)": 0.0}, "dipole_e_Å": 0.97, "positions_Å": "N16 4.59 1.59 18.21; Ge28 4.59 1.59 16.41; N37 3.69 0.05 15.76; N40 6.37 1.59 15.76; N42 3.70 3.13 15.76"}, {"state": "Ge in the fifth atomic layer", "formula": "Ga₆₂B₃GeN₆₀H₉F₉", "forms_relaxed_by_dft": 4, "bonded_neighbours_Å": {"Ge54": "N42 1.86, N65 1.88, N68 1.88, N64 1.89"}, "bader_charges_e": {"Ge54": 2.06}, "gap_eV": {"r²SCAN+rVV10": 0.0, "HSE06-D3(BJ)": 0.0}, "dipole_e_Å": 0.79, "positions_Å": "N42 3.67 3.18 15.69; Ge54 3.67 3.18 13.82; N64 4.56 1.64 13.19; N65 1.89 3.17 13.19; N68 4.56 4.71 13.19"}]}, "run_times": ["r²SCAN+rVV10 relaxation in our DFT code, with the learned potential PET-MAD choosing the steps, 14 runs (144 atoms): 353 to 3,938 s each on 16 vCPUs (AMD EPYC, Intel Xeon, Intel Xeon 6975P-C).", "r²SCAN+rVV10 single point in our DFT code, with a search for lower electronic states, 14 runs (144 atoms): 241 to 695 s each on 16 vCPUs (AMD EPYC, AMD EPYC 9755, Intel Xeon).", "rev-vdW-DF2 single point in our DFT code, with a search for lower electronic states, 5 runs (144 atoms): 202 to 803 s each on 16 vCPUs (AMD EPYC, Intel Xeon).", "RPBE single point in our DFT code, with a search for lower electronic states, 5 runs (144 atoms): 195 to 785 s each on 16 vCPUs (AMD EPYC, Intel Xeon, Intel Xeon Platinum 8488C).", "HSE06-D3(BJ) single point in our DFT code, with a search for lower electronic states, 5 runs (144 atoms): 606 to 1,862 s each on 32 vCPUs (AMD EPYC, AMD EPYC 9755, Intel Xeon).", "r²SCAN+rVV10 single point in our DFT code, with a search for lower electronic states, 5 runs (144 atoms): 420 to 648 s each on 60 vCPUs (AMD EPYC)."]}